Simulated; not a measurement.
{"formula": "LiFeP2O7", "space_group": "P2_1", "property": "effective masses", "method": {"name": "r²SCAN+U without spin–orbit coupling or phonons, as the bare bands' conductivity masses, averaged over each edge's carriers at 300 K", "program": "The DFT code and BoltzTraP2 26.3.1"}, "notes": ["A carrier's mass is the harmonic mean over directions.", "The distance to the next band is the least at one k-point, among the states within 0.1 eV of the edge.", "The moments are held in their order, which a real crystal may have lost at 300 K. Another order, even of nearly the same energy, can halve or double a heavy mass.", "Values are capped at 50 mₑ. A heavier mass is only rough, and the interpolation's noise can make it far too light.", "These masses can depend strongly on the U, and with the same U two codes differed by a quarter in one of our tests. Real carriers in such a crystal may hop as small polarons, which are left out.", "Coordinates of k are in the reciprocal axes of the conventional cell.", "The remaining notes are on the crystal's structure and ground state.", "In our tests on oxides, the gap in r²SCAN with a U missed measured ones by 0.5 eV on average, and was about as often too wide as too narrow.", "r²SCAN+U can choose the wrong magnetic order, or give one to a crystal that really has none."], "caution": "Some of these results are doubtful; see the notes after them.", "structure": {"cell": {"a": 4.838, "b": 8.106, "c": 6.977, "beta": 109.28}, "sites": [["Li", "2a", 0.1768, 0, 0.1671], ["Fe", "2a", 0.2186, 0.3613, 0.2342], ["P", "2a", 0.2075, 0.0768, 0.5824], ["P", "2a", 0.4019, 0.6809, 0.0235], ["O", "2a", 0.0619, 0.5375, 0.3628], ["O", "2a", 0.134, 0.1648, 0.3792], ["O", "2a", 0.1902, 0.8253, 0.9807], ["O", "2a", 0.2458, 0.516, 0.0115], ["O", "2a", 0.3923, 0.9244, 0.5853], ["O", "2a", 0.3996, 0.2088, 0.7438], ["O", "2a", 0.3962, 0.1801, 0.1029]], "relaxed_in": "r²SCAN+U (U = 2.5 eV on Fe)", "starting_structure": "a measured one from the Crystallography Open Database"}, "values": {"electron_mass_mₑ": "over 50", "electron_masses_by_direction_mₑ": {"at 2° from a": 18, "at 2° from the normal to the ab plane": "over 50", "along b": "over 50"}, "electron_density_of_states_mass_mₑ": 32, "effective_density_of_conduction_states_at_300_K_per_cm3": 4.6e+21, "conduction_bottom_at": "zone-boundary point k = (0, 0, 0.5)", "distance_to_the_next_conduction_band_of_its_spin_eV": 0.0, "hole_mass_mₑ": 14, "hole_masses_by_direction_mₑ": {"at 4° from a": 8.9, "at 4° from the normal to the ab plane": 18, "along b": 22}, "hole_density_of_states_mass_mₑ": 17, "effective_density_of_valence_states_at_300_K_per_cm3": 1.7e+21, "valence_top_at": "zone-boundary point k = (0, 0, 0.5)", "distance_to_the_next_valence_band_of_its_spin_eV": 0.01}, "ground_state": {"method": "r²SCAN+U", "program": "dft", "energy_above_hull_meV_per_atom": 0, "magnetic_order": "antiferromagnetic"}, "notes_on_the_results": {"notes": ["Electrons, whose edge lies at the zone-boundary point k = (0, 0, 0.5): 18.2 mₑ at 2° from a, 480 at 2° from the normal to the ab plane and 540 along b, with a harmonic mean of 51. Their density-of-states mass, with all bands and valleys, is 32.1 mₑ. At the edge's own wavevector, the next band of its spin lies 0.06 eV higher. Among the states within 0.1 eV of the edge, that vertical distance falls to zero.", "A check of the slopes at some points suggests that the interpolation makes the electrons about 11% too heavy."], "on_the_method": {"known_error": "We have no test on magnets or on bands as narrow as its electrons' and holes', whose masses depend strongly on the functional and the U, and whose real carriers often hop as small polarons."}}, "run_times": {"this_property": ["r²SCAN+U single point with band energies, 5 runs (22 atoms, 144 k-points, spin-polarised): from 51 s (bands at 106 k-points) to 1.8 min (bands at 294 k-points) on 16 vCPUs (AMD EPYC), summing to 6.5 min.", "BoltzTraP2, band interpolation and Boltzmann transport (22 atoms, 14 bands, 466 irreducible k-points): 8 s on 4 vCPUs (AMD EPYC).", "Together these used 1.8 vCPU-hours."]}}